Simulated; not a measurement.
{"formula": "Na3PaU2S6", "space_group": "C2/m", "property": "relaxed structure and formation energy", "method": {"name": "r²SCAN", "program": "dft", "known_error": "On compounds of Pa to Cm in our tests, with or without rVV10, it missed over 50 measured formation enthalpies by 0.07 to 0.08 eV per atom and 147 volumes by 2.2% on average. Its competing phases and elements may have used any of our builds. Put on one zero, their energies agreed within 0.13 meV per atom in nine of ten, but about one magnetic run in fifty ended in another state."}, "notes": ["A learned potential took the relaxation's first steps, and DFT finished it. No distortion of lower symmetry was looked for, except any that an order of spins or orbitals brings, so the crystal may be unstable against one.", "The values with spin–orbit coupling rest on a further run, with no atom moved and the spins started along c. All the others leave it out. With Pa to Cm we haven't tested the coupling's effect on the formation energy against measurement, and it can differ much between functionals and between programs.", "The hull is built from a list of measured and predicted phases of these elements, in the same method. Most of those were relaxed by a learned potential and then loosely by DFT, which in a few left the potential's cell as it was.", "In our tests the cohesive energies of Th to Cm missed by up to 1 eV per atom.", "The states at the Fermi level are averaged over about 0.1 eV.", "A label such as Na1 counts that element's sites, in the structure's order.", "The formation energy is relative to bcc Na, tetragonal Pa, α-U and orthorhombic S₈.", "Our list of phases has no other structure of this formula, so none was compared.", "Few compounds of Pa have been made, so a missing competing phase is likelier than usual.", "A partly filled 5f shell has several states in r²SCAN, and a calculation can end in one that is up to 0.1 eV per atom above the lowest, with another gap and another ranking of the magnetic orders.", "The moments on protactinium and uranium are the spins alone, without the orbital moment, which opposes the spin and is usually as large or larger. The real moments on protactinium and uranium, and their order, may be quite different, or they may vanish.", "Protactinium and uranium have no stable isotopes, so this crystal is radioactive.", "r²SCAN puts the filled 5f levels of protactinium and uranium too high and the empty ones too low, which can close a gap.", "r²SCAN can give a metal moments that are too large, or that the real one lacks, and can choose the wrong order."], "values": {"formation_energy_eV_per_atom": -1.745, "energy_above_hull_meV_per_atom": 15, "cohesive_energy_eV_per_atom": 4.93, "band_gap_eV": 0.0, "states_at_fermi_level_per_eV_per_atom": 0.3, "unenhanced_sommerfeld_coefficient_mJ_per_K2_per_mol_of_atoms": 0.71, "density_g_per_cm3": 5.8, "volume_Å3_per_atom": 23.12, "magnetic_order": "antiferromagnetic", "kind_of_order_is_decided_in_this_method": true, "net_moment_μB_per_formula_unit": 0.0, "formation_energy_with_spin_orbit_eV_per_atom": -1.736, "band_gap_with_spin_orbit_eV": 0.0, "states_at_fermi_level_with_spin_orbit_per_eV_per_atom": 0.25, "dimensions_of_bonding": 3, "is_polar": false, "nearest_neighbours_Å": {"Pa–S": 2.77, "U–S": 2.81, "Na–S": 2.89}, "neighbours": {"Na1": "6 S (4 at 2.89 and 2 at 2.93 Å) [NaS₆ octahedron, angles 85 to 95°]", "Na2": "6 S (2 at 2.89, 2 at 2.90 and 2 at 2.92 Å) [NaS₆ octahedron, angles 85 to 94°]", "Pa": "6 S at 2.77 Å [PaS₆ octahedron]", "U": "6 S (2 at 2.81 and 4 at 2.82 Å) [US₆ octahedron]", "S1": "1 Pa at 2.77 Å, 2 U at 2.81 Å and 3 Na (2 at 2.90 and 1 at 2.93 Å)", "S2": "1 Pa at 2.77 Å, 2 U at 2.82 Å and 3 Na (2 at 2.89 and 1 at 2.92 Å)"}, "shortest_distances_of_other_pairs_Å": {"Na–Na": 3.95, "Pa–U": 3.96, "U–U": 3.96}, "lowest_mixture_of_other_formulas": [{"formula": "NaUS2", "space_group": "R-3m", "share_of_atoms": 0.556, "formation_energy_eV_per_atom": -1.759, "structure_is_from": "our own calculations"}, {"formula": "Na2PaS3", "space_group": "C2/m", "share_of_atoms": 0.333, "formation_energy_eV_per_atom": -1.759, "structure_is_by_analogy": true}, {"formula": "PaUS2", "space_group": "R-3m", "share_of_atoms": 0.111, "formation_energy_eV_per_atom": -1.768, "structure_is_by_analogy": true}], "energy_above_that_mixture_meV_per_atom": 15}, "structure": {"cell": {"a": 6.862, "b": 11.884, "c": 7.18, "beta": 108.59}, "sites": [["Na", "2a", 0, 0, 0], ["Na", "4g", 0, 0.3323, 0], ["Pa", "2d", 0, 0.5, 0.5], ["U", "4h", 0, 0.1667, 0.5], ["S", "4i", 0.2512, 0, 0.7369], ["S", "8j", 0.2431, 0.3361, 0.7375]], "relaxed_in": "r²SCAN", "before_relaxation": {"source": "a calculated one from the Alexandria database", "space_group": "C2/m", "cell": {"a": 6.794, "b": 11.768, "c": 7.229, "beta": 108.25}, "sites": [["Na", "2a", 0, 0, 0], ["Na", "4g", 0, 0.3328, 0], ["Pa", "2d", 0, 0.5, 0.5], ["U", "4h", 0, 0.1667, 0.5], ["S", "4i", 0.2459, 0, 0.7339], ["S", "8j", 0.244, 0.334, 0.7341]]}}, "notes_on_the_results": {"notes": ["Through its 6 S, each Na shares edges with 6 Na, 2 Pa and 4 U, and corners with 2 Pa and 4 U. Through its 6 S, Pa shares edges with 6 Na and 6 U, and corners with 6 Na. Through its 6 S, U shares edges with 6 Na, 3 Pa and 3 U, and corners with 6 Na."]}, "run_times": {"relaxation_and_ground_state": ["The learned potential PET-OMat, first guess at the structure, which DFT may not use (12 atoms): 7 s on 4 vCPUs (AMD EPYC).", "r²SCAN single point (12 atoms, 36 k-points, spin-polarised): 78 s on 4 vCPUs (Intel Xeon).", "r²SCAN single point, 19 runs (spin-polarised): from 20 s (12 atoms, 120 k-points, light settings) to 5.3 min (48 atoms, 48 k-points, light settings) on 16 vCPUs, summing to 26 min.", "r²SCAN relaxation (12 atoms, 160 k-points, spin-polarised, 6 steps): 4.5 min on 16 vCPUs (Intel Xeon).", "r²SCAN single point (12 atoms, 5×5×5 k-mesh, light settings): 15 s on 4 vCPUs (Intel Xeon).", "r²SCAN single point, 4 runs (24 atoms, spin-polarised, light settings): from 40 s (72 k-points) to 1.7 min (90 k-points) on 16 vCPUs (Intel Xeon), summing to 4.0 min.", "r²SCAN single point with band energies (24 atoms, 168 k-points, bands at 133 k-points, spin-polarised): 5.0 min on 16 vCPUs (Intel Xeon).", "r²SCAN single point with density of states (24 atoms, 45 k-points, 360-point k-mesh for the density of states, spin-polarised): 2.1 min on 16 vCPUs (Intel Xeon).", "r²SCAN+SOC single point with density of states (24 atoms, 45 k-points, 360-point k-mesh for the density of states): 4.5 min on 16 vCPUs (Intel Xeon).", "Together these used 12 vCPU-hours."]}}